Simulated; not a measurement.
{"formula": "Na5VO5", "space_group": "Pbcm", "property": "surface energy and band edges", "of": {"face": "(1 0 0)", "termination": "half a plane of Na2O2, with 2 O at 0.85 Å beneath it as cut"}, "method": {"name": "r²SCAN on a slab, with HSE06 for the band edges that are marked so", "program": "dft", "known_error": "In our tests on ten faces, ionisation energies were on average 0.4 eV off in HSE06 and 0.8 in r²SCAN, and up to 1.1 and 1.7 too low (MgO), and seven faces' affinities 0.3 and 0.4 eV off on average, and up to 0.9 and 1.2; the surface energy is untested."}, "notes": ["The band edges are the crystal's own, and leave out the face's states in the gap.", "The cut leaves half of one plane on each side, and a face that ends in a whole plane can have very different values.", "The cut breaks 22.9 Na–O (2.23 to 2.49 Å) bonds per nm², for the two new faces together.", "The slab is bare and stoichiometric. A learned potential (PET-OMat) chose its cut and starting positions, from which r²SCAN relaxed it, with its middle held. A reconstruction may have been missed.", "The remaining notes are on the crystal's structure and ground state.", "In our tests on thirteen oxides of pentavalent V, the gap in r²SCAN was from 13% narrower than the measured one to 30% wider, and more often wider."], "caution": "The crystal's structure or ground state is in some doubt; see the notes after the results.", "structure": {"cell": {"a": 5.742, "b": 15.951, "c": 6.564}, "sites": [["Na", "4c", 0.0209, 0.25, 0], ["Na", "4d", 0.1754, 0.0839, 0.25], ["Na", "4d", 0.5061, 0.2307, 0.25], ["Na", "8e", 0.2805, 0.5814, 0.0145], ["V", "4d", 0.2877, 0.4071, 0.25], ["O", "4d", -0.0089, 0.9461, 0.25], ["O", "4d", 0.1404, 0.6726, 0.25], ["O", "4d", 0.4812, 0.4887, 0.25], ["O", "8e", 0.3448, 0.1532, 0.5391]], "relaxed_in": "r²SCAN", "starting_structure": "a calculated one from the Materials Project", "slab": {"atoms": 132, "thickness_A": 17.2, "surface_cell": {"a": 6.56, "b": 15.95, "gamma": 90.0}}}, "values": {"surface_energy_J_per_m2": 0.64, "ionisation_energy_eV": 3.91, "electron_affinity_eV": 1.44, "ionisation_energy_hse06_eV": 4.59, "electron_affinity_hse06_eV": 0.92, "gap_at_face_eV": 2.02, "filled_surface_states_above_valence_top_eV": 0.45, "tensile_surface_stress_averaged_over_directions_N_per_m": 0.4, "outer_atoms_move_out_from_slab_middle_A": {"O": -0.26, "Na": -0.28}}, "ground_state": {"method": "r²SCAN", "program": "dft", "energy_above_hull_meV_per_atom": 0, "magnetic_order": "none"}, "notes_on_the_results": {"notes": ["The remaining notes are on the crystal's structure and ground state.", "Learned potentials relaxed some other structures of this formula and put them higher, and DFT didn't calculate them, so one may still be lower."]}, "run_times": {"this_property": ["The learned potential PET-OMat, first guess at the structure, which DFT may not use (44 atoms): 16 s on 4 vCPUs (AMD EPYC).", "The learned potential PET-OMat, screening and relaxations of candidate slabs, 4 runs: from 2.9 min (at most 128 atoms, 1 face) to 18 min (at most 200 atoms, 9 faces) on 16 vCPUs, summing to 30 min.", "r²SCAN relaxation in a fixed cell, 8 runs (cell with vacuum): from 27 s (44 atoms, 9 k-points, 5 steps) to 2.5 min (220 atoms, 2 k-points, 6 steps) on 16 vCPUs, summing to 9.2 min.", "r²SCAN single point, 13 runs: from 19 s (44 atoms, 16 k-points, cell with vacuum) to 7.0 min (220 atoms, 6 k-points, cell with vacuum) on 16 vCPUs (Intel Xeon), summing to 21 min.", "r²SCAN single point, 2 runs (cell with vacuum): 31 s (44 atoms, 6 k-points) and 49 s (88 atoms, 2 k-points) on 4 vCPUs (Intel Xeon).", "r²SCAN single point with band energies, 4 runs (cell with vacuum): from 80 s (132 atoms, 8 k-points, bands at 14 k-points) to 12 min (220 atoms, 6 k-points, bands at 17 k-points) on 16 vCPUs, summing to 24 min.", "r²SCAN single point with band energies (44 atoms, 18 k-points, bands at 1 k-point): 31 s on 4 vCPUs (Intel Xeon).", "HSE06 single point with band energies (44 atoms, 18 k-points, bands at 4 k-points): 49 s on 32 vCPUs (Intel Xeon).", "HSE06 single point, 4 runs (cell with vacuum): from 68 s (44 atoms, 6 k-points) to 4.8 min (132 atoms, 2 k-points) on 16 vCPUs (Intel Xeon), summing to 12 min.", "Together these used 26 vCPU-hours.", "These runs were for 4 cuts of its faces together."]}}